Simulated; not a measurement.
{"formula": "CaAu4Sn5", "space_group": "Immm", "property": "Mössbauer parameters", "of": {"nucleus": "119Sn"}, "method": {"name": "r²SCAN", "program": "dft", "known_error": "In our tests its isomer shifts missed 27 measured ones by 0.12 mm/s on average, and its splittings were typically a quarter off, and too large for tin(II)."}, "notes": ["The parameters are for atoms at rest. Velocities are for the γ ray of 23.87 keV. The splitting has the sign of eQVzz, for the excited level's tabulated quadrupole moment Q of −132 mb (Stone, IAEA, INDC(NDS)-0833, 2021). A site's number counts its element's sites in the structure's order.", "The isomer shift is against CaSnO₃ or SnO₂, from the density at the nucleus by a straight line that is fitted to the measured shifts of 27 sites. How well it ranks similar crystals hasn't been tested.", "Spin–orbit coupling is left out, which can move the gradients at and beside Au and Sn. In our tests it moved some heavy elements' by next to nothing, and Bi's in Bi₂Se₃ by over half."], "structure": {"cell": {"a": 4.401, "b": 7.705, "c": 15.262}, "sites": [["Ca", "2a", 0, 0, 0], ["Au", "4h", 0, 0.21, 0.5], ["Au", "4i", 0, 0, 0.2159], ["Sn", "2d", 0.5, 0, 0.5], ["Sn", "8l", 0, 0.2909, 0.3283]], "relaxed_in": "r²SCAN", "starting_structure": "a calculated one from the Alexandria database"}, "values": {"sites": {"Sn1": {"isomer_shift_mm_per_s": 2.48, "quadrupole_splitting_mm_per_s": -3.63, "Vzz_1e21_V_per_m2": 43.6, "asymmetry": 0.15, "Vzz_axis": "along c"}, "Sn2": {"isomer_shift_mm_per_s": 2.2, "quadrupole_splitting_mm_per_s": 0.28, "Vzz_1e21_V_per_m2": -3.19, "asymmetry": 0.55, "Vzz_axis": "towards a neighbouring Au"}}, "mean_isomer_shift_mm_per_s": 2.26}, "ground_state": {"method": "r²SCAN", "program": "dft", "energy_above_hull_meV_per_atom": 61, "magnetic_order": "none"}, "notes_on_the_results": {"notes": ["By Löwdin's projections, Sn1's valence shell holds 1.75 s and 2.60 p electrons, of which the p orbital along the axis of Vzz holds 0.48 electrons, and the two across it 1.06 each on average; Sn2's valence shell holds 1.61 s and 2.71 p electrons, of which the p orbital along the axis of Vzz holds 0.92 electrons, and the two across it 0.89 each on average. These counts move charge from anions to cations, so they compare only between sites with like neighbours, and to about 0.03 electron. In our tests such counts followed large changes of a gradient, but not always those of about 10%. In a few test crystals an s electron was worth about +3.6 mm/s of shift, and a p electron −0.4.", "The remaining notes are on the crystal's structure and ground state.", "The crystal's relaxation began in space group C2/m with 10 atoms in the primitive cell, and ended within 0.03 Å of the higher symmetry of space group Immm."]}, "run_times": {"this_property": ["r²SCAN single point with electric field gradients, 2 runs (10 atoms): 19 s (972 k-points) and 41 s (1,536 k-points) on 16 vCPUs (AMD EPYC).", "r²SCAN single point (10 atoms, 384 k-points): 17 s on 16 vCPUs (AMD EPYC).", "Together these used 21 vCPU-minutes."]}}